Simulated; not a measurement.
{"formula": "ZnSnN2", "space_group": "I-42d", "property": "point defect", "of": {"defect": "N on Zn's site"}, "method": {"name": "DD-RSH-CAM supercell at one k-point, with the atoms held where r²SCAN left them after a search in PBEsol, and corrected for its size", "program": "VASP 6.6.1, with our DFT code for the band gap and the permittivities, and pydefect 0.10.1 for the correction", "known_error": "This sort of defect wasn't checked systematically, but donors' levels deeper than 0.1 eV were 0.4 eV from measured ones on average, and anion vacancies' 0.2 eV."}, "notes": ["Those differ slightly, which adds to the error of any difference between the runs, and can by itself fail a check.", "Charges from +3 to −1 were calculated, in a supercell of 64 atoms whose images lie 9.5 Å apart. There, at one mean-value k-point, away from Γ, VASP relaxed 15 defect structures with PBEsol, and then, with r²SCAN, the best at each charge that the defect held. A relaxation stops, often at its first step in the second functional, once it is predicted to gain under 4 meV more in the first or 8 meV in the second, and that gain is counted. One that runs out of steps may have up to 50 meV left. The size correction (after Kumagai and Oba) uses a static permittivity of 12.5 to 12.8 by axis, from our DFT code's perturbation theory with r²SCAN. That functional gives this crystal a direct gap of only 0.39 eV, so the permittivity is a rough one, from a coarse k-mesh that avoids the points of high symmetry.", "Only the nearest neighbours are listed, so longer bonds may be left out."], "caution": "Some of these results are doubtful; see the notes after them.", "values": {"host_band_gap_eV": 1.25}, "structure": {"cell": {"a": 4.745, "c": 9.575}, "sites": [["Zn", "4a", 0, 0, 0], ["Sn", "4b", 0, 0, 0.5], ["N", "8d", 0.2468, 0.25, 0.125]], "relaxed_in": "r²SCAN", "starting_structure": "a calculated one from the Open Quantum Materials Database"}, "ground_state": {"method": "r²SCAN", "program": "our DFT code", "energy_above_hull_meV_per_atom": 8, "magnetic_order": "none"}, "notes_on_the_results": {"notes": ["VASP then ran DD-RSH-CAM on five of the defect's structures and on the perfect cell, with the atoms held. Those are the states that were stable in r²SCAN or might become so, and the hybrid hasn't tested any other charge. The valence-band top is the perfect cell's highest level, moved by r²SCAN's step from its k-point to the true top, and the gap of 1.3 eV is DD-RSH-CAM's by our DFT code. These values leave out spin–orbit coupling, which hardly changes the ground state's gap. DD-RSH-CAM's share of exact exchange falls from 100% at short range to 12% at long range, which is the inverse of the crystal's electronic permittivity, and is half way between at 0.4 Å.", "The study in r²SCAN has these doubts. A separate search, for the crystal's doping limits, found this defect lower, with a formation energy at the valence-band top of 5.15 eV at a charge of +1. So which charges are stable isn't settled, nor is any level or energy that this undercuts. The hybrid ran only on its structures, so a level beside a charge of +3, +1 and −1 isn't settled here either.", "As the Fermi level rises through the gap, the defect's charge seems to go from +3 to +2, then +1, then −1. (+3/+2) isn't settled, and came out 0.72 eV above the valence-band top and 0.53 eV below the conduction-band bottom. (+2/+1) isn't settled, and came out 1.07 eV above the valence-band top and 0.18 eV below the conduction-band bottom. (+1/−1) isn't settled, and came out 1.11 eV above the valence-band top and 0.14 eV below the conduction-band bottom. It takes more than one electron at once (negative U), and there the charge 0 lies 0.13 eV higher by a hydrogen-like estimate.", "Counting from the valence-band top, the study from r²SCAN's energies, in HSE06's gap of 1.2 eV, has (+3/+1) at 0.63 eV; (+1/−1) at 1.00 eV. That puts (+3/+1) 0.55 eV and (+1/−1) 0.18 eV below HSE06's conduction-band bottom. Not all of that study's levels are settled.", "At a charge of +3, it has 3 N at 1.37 Å, where Zn had 4 N at 2.05 Å (of which 1 N is now 2.81 Å away), and lies 0.6 Å off the site. At a charge of +2, with one unpaired electron and 54% of the atoms' spin on one N, it has 3 N at 1.43 to 1.46 Å, where Zn had 4 N at 2.05 Å (of which 1 N is now 2.71 Å away), and lies 0.5 Å off the site. At a charge of +1, it has 2 N at 1.39 Å, where Zn had 4 N at 2.05 Å (of which 2 N are now 2.56 Å away), and lies 0.5 Å off the site. At a charge of −1, it has 1 N at 1.15 Å, where Zn had 4 N at 2.05 Å (of which 3 N are now 2.30 to 2.64 Å away), and lies 0.4 Å off the site, and one N atom has moved 1.0 Å off its site.", "At a charge of −1, DD-RSH-CAM leaves a force of 2.8 eV/Å, net of any in the perfect cell, on an atom, so that state might gain up to some tenths of an eV by relaxing.", "The remaining notes are on the crystal's structure and ground state.", "The crystal lies 8 meV per atom above another structure of this formula, one from the Materials Project in space group Pna2_1.", "In r²SCAN, a gap as narrow as this crystal's is often half the real one, or less."]}, "run_times": {"this_property": ["Our DFT code, r²SCAN DFPT permittivity and Born charges with their ground state (8 atoms, 400 k-points, further k-points of its own for the field's response): 20 s on 16 vCPUs (AMD EPYC).", "Our DFT code, RPA@r²SCAN dielectric matrix at one q-point with its ground state (8 atoms, 9 k-points, 968 empty bands, 150 eV screening cutoff): 12 s on 16 vCPUs (AMD EPYC).", "Our DFT code, DD-RSH-CAM single point (8 atoms, 147 k-points): 11 min on 16 vCPUs (AMD EPYC).", "Our DFT code, r²SCAN single point (8 atoms, 75 k-points): 5 s on 4 vCPUs (AMD EPYC).", "Our DFT code, HSE06 single point (8 atoms, 147 k-points): 7.5 min on 16 vCPUs (AMD EPYC).", "Our DFT code, r²SCAN single point with band energies (8 atoms, 6×6×6 k-mesh, bands at 4 k-points): 9 s on 4 vCPUs (AMD EPYC).", "Our DFT code, r²SCAN DFPT permittivity and Born charges with their ground state (8 atoms, 75 k-points): 3.1 min on 4 vCPUs (AMD EPYC).", "Our DFT code, r²SCAN DFPT Γ-point phonons with their ground state (8 atoms, 75 k-points): 10 min on 4 vCPUs (AMD EPYC).", "pydefect, finite-size charge corrections, 20 runs: 2 to 3 s each on 4 vCPUs, summing to 49 s.", "Its runs, timed or not, include those on the perfect crystal, and the semilocal search for the defect's structures."]}}